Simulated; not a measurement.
{"fragment": "Al(C2H5)2(CH3O)", "formula": "AlC5H13O", "face": "Al₃Ta(110)", "about": "Part of a network of reactions for the thermal atomic layer deposition of Al3Ta on itself. The slab was cut from the crystal at rev-vdW-DF2's lattice (a = 3.846, c = 8.550 Å), and is 8.1 Å thick, with its lowest 57% of atoms held and Al outermost. In rev-vdW-DF2 it had the lowest surface energy of 23 endings of 9 low-index faces that aren't polar, each in its smallest cell, at chemical potentials midway between those of the film's equilibria with its two neighbouring solids. In rev-vdW-DF2's tests of this slab with Cl, CO and an adatom, a finer k-mesh than the energies' moved an energy of adsorption by up to 0.01 eV (0.7%), a wider cell (where the site was the same) by 0.01 eV (0.6%), and more held layers by 0.04 eV (2.3%), where the percentages are of those energies' mean size.", "method": "Plane-wave PAW DFT. rev-vdW-DF2 made the structures and vibrations, from starts that learned potentials proposed, and r²SCAN+rVV10, optB88-vdW and RPBE are single points on those structures. optB88-vdW is close kin to rev-vdW-DF2, so their agreement shows little, and RPBE has no dispersion, so it binds large fragments too weakly. A star marks what is adsorbed. Each fragment is alone in its cell on a clean face, where a film that grows is crowded and rough. Energies are electronic, with no zero-point energy unless they say so. The slab is Al66Ta18, with its lowest 48 atoms held, in a cell of 1.40 nm² by 25 Å, with a dipole correction. Its k-mesh is 2×2 shifted for structures and 3×3 for energies, which are extrapolated from a Gaussian smearing of 0.2 eV. Each energy had a search for lower electronic states. rev-vdW-DF2's also tested for a magnet, and the other methods have spin only where it found one. Free molecules and solids were relaxed in rev-vdW-DF2 too, in cells and meshes of their own, and each method has one cutoff for them and the slab. Atoms count as bonded within 1.22 times the sum of their covalent radii plus 0.1 Å, and hollows of different stacking aren't told apart. Wavenumbers are with the slab held still, so by the reduced mass the stretch of a bond to one of its atoms is too low, by up to about half where that atom is much the lighter.", "search": "The learned potential PET-MAD relaxed 112 starts, which were made by docking it at random sites. It then tried 96 changes to the lowest. Another learned potential relaxed 144 more starts. DFT relaxed 5 of the proposed structures.", "known_errors": ["Against 9 binding energies of H, O and small molecules on Ru, Rh and Ir, derived from measurements, the mean absolute error was 0.33 eV (29% of the mean size) in rev-vdW-DF2, 0.49 (43%) in r²SCAN+rVV10, 0.33 (29%) in optB88-vdW and 0.29 (25%) in RPBE. In rev-vdW-DF2, all of them were too strong. RPBE's error is mostly that of NH₃ and two alkanes, which it binds too weakly or not at all. In rev-vdW-DF2, 7 differences between them of over 0.2 eV (0.61 on average) were 25% off, and 100% had the right sign. So rev-vdW-DF2 missed our pass mark (0.2 eV and 25%, with differences under 50% off and 85% right in sign). Trends between faces are barely tested. No measured case had a halogen, a precursor or a large ligand, or was on Mo or a compound.", "In all 26 whole reactions that were checked against tabulated enthalpies (of metal halides, carbonyls and RuO₄), all four methods put the way from the gaseous precursor to the film too far uphill, by a mean 1.6 to 1.9 eV a molecule (47% to 57% of the mean size). Their spread doesn't show this error, and how it's shared among the steps is unknown.", "A random 75 early fragments were searched again, about three times as hard and from another seed. In rev-vdW-DF2 that found a state over 0.1 eV lower (3% of a mean formation energy) in 6 of them, by at most 0.8 eV. The larger ones among them had had about 50 to 65 starts on PET-MAD, where later ones have 112."], "first_starts_that_became_something_else_on_PET-MAD": {"Al(C2H5)(CH3O)* + C2H5*": 42}, "adsorption_energy_eV": {"reaction": "Al(C2H5)2(CH3O)(g) → Al(C2H5)2(CH3O)*", "rev-vdW-DF2": -2.15, "r²SCAN+rVV10": -2.39, "optB88-vdW": -2.16, "RPBE": -0.85, "range": "1.54 eV, 82% of their mean size (0.24 eV without RPBE)", "signs": "agree"}, "formation_energy_eV": {"reaction": "Al(solid) + 5 CH4(g) + H2O(g) → Al(C2H5)2(CH3O)* + 4.5 H2(g)", "rev-vdW-DF2": 1.11, "r²SCAN+rVV10": 1.31, "optB88-vdW": 0.82, "RPBE": 3.03, "range": "2.21 eV, 141% of their mean size (0.49 eV without RPBE)", "signs": "agree"}, "desorption": {"about": "Whole, by detailed balance with an ideal gas, assuming that every collision sticks with no barrier, on 15 sites a nm². It may react sooner. The adsorbate's atoms vibrate harmonically on a rigid slab, with imaginary modes and those under 50 cm⁻¹ raised to that, which understates the entropy of what is loosely bound.", "°C": [200, 300, 400], "rev-vdW-DF2_zero_point_change_on_adsorbing_eV": 0.01, "free_energy_of_adsorption_at_10_Pa_eV": {"rev-vdW-DF2": [-0.65, -0.35, -0.05], "r²SCAN+rVV10": [-0.89, -0.59, -0.29], "optB88-vdW": [-0.67, -0.37, -0.06], "RPBE": [0.65, 0.95, 1.25]}, "log10_rate_constant_per_s": {"rev-vdW-DF2": [-3.1, 0.8, 3.4], "r²SCAN+rVV10": [-5.6, -1.3, 1.6], "optB88-vdW": [-3.3, 0.6, 3.3], "RPBE": [10.8, 12.2, 13.2], "range": [16.4, 13.5, 11.6], "range_without_RPBE": [2.5, 2.1, 1.8]}}, "in_rev-vdW-DF2": {"bonded": "Al to 2 Al and 1 Ta; C to 1 Al; O to 1 Al", "bonds_to_the_slab_Å": {"Al1–Al(s)": [2.65, 2.78], "Al1–Ta(s)": [2.81], "C2–Al(s)": [2.15], "O20–Al(s)": [1.88]}, "own_bonds_Å": {"Al1–C2": 2.38, "C2–C5": 1.53, "Al1–C9": 1.99, "C9–C12": 1.53, "Al1–O20": 1.88, "C16–O20": 1.43}, "bader_charge_e": -0.95, "bader_charges_e": {"Al1": 1.56, "C2": -0.77, "C5": 0.03, "C9": -0.64, "C12": 0.02, "C16": 0.48, "O20": -1.46}, "work_function_eV": {"clean": 4.01, "with_it": 3.56}, "d_band_centre_of_the_bonded_atoms_when_clean_eV": 0.47, "largest_move_of_a_slab_atom_Å": 0.18, "wavenumbers_cm-1": "45 63 67 80 90 99 105 117 140 159 167 188 209 223 244 254 300 366 398 474 518 590 607 877 890 929 944 980 984 1013 1133 1151 1165 1169 1199 1208 1355 1358 1387 1392 1418 1421 1425 1437 1442 1444 1449 2867 2876 2886 2897 2914 2927 2934 2943 2949 2970 2979 2986 3005", "structure_Å": "Al1 0.00 0.00 1.58; C2 -1.46 1.73 2.31; H3 -1.48 2.84 2.27; H4 -0.66 1.56 3.04; C5 -2.78 1.22 2.90; H6 -2.89 0.13 2.80; H7 -2.87 1.46 3.97; H8 -3.66 1.67 2.41; C9 -0.21 -1.16 3.18; H10 -0.29 -0.51 4.07; H11 -1.17 -1.70 3.13; C12 0.94 -2.16 3.38; H13 1.92 -1.66 3.43; H14 0.82 -2.76 4.30; H15 1.00 -2.89 2.55; C16 1.98 1.75 3.04; H17 1.92 1.02 3.87; H18 1.42 2.66 3.31; H19 3.04 2.02 2.87; O20 1.45 1.16 1.85; Ta(s) 0.08 -0.38 -1.21; Al(s) -1.37 1.78 0.16; Al(s) 1.54 1.76 0.07"}, "doubts": ["Some of these results are doubtful; see the notes after them."], "notes_on_the_results": {"doubts": ["In DFT 4 of its 5 starts didn't stay whole, and the lowest of those became Al(C2H5)(CH3O)* + C2H5*, so this minimum may be a high and short-lived one, whose energy is no guide to how strongly the face binds it."]}, "run_times": ["a search for a fragment's poses with the learned potential PET-MAD (104 atoms): 1,001 s on 16 vCPUs (AMD EPYC).", "relaxations with a learned potential, and not DFT (104 atoms): 21 s on one shared H100.", "rev-vdW-DF2 relaxation of a slab, 6 runs (84 to 104 atoms): 35 to 621 s each on 16 vCPUs (AMD EPYC, Intel Xeon).", "rev-vdW-DF2 single point on a slab, with a search for lower electronic states, 3 runs (84 to 104 atoms): 18 to 256 s each on 16 vCPUs (AMD EPYC).", "r²SCAN+rVV10 single point on a slab, with a search for lower electronic states, 2 runs (84 to 104 atoms): 126 to 154 s each on 16 vCPUs (AMD EPYC).", "optB88-vdW single point on a slab, with a search for lower electronic states, 2 runs (84 to 104 atoms): 29 to 58 s each on 16 vCPUs (AMD EPYC).", "RPBE single point on a slab, with a search for lower electronic states, 2 runs (84 to 104 atoms): 28 to 35 s each on 16 vCPUs (AMD EPYC).", "rev-vdW-DF2 force constants of an adsorbate by finite differences in the DFT code, 4 runs (104 atoms): 438 to 1,027 s each on 16 vCPUs (AMD EPYC, Intel Xeon)."]}